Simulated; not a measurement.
{"formula": "Tl3USe3", "space_group": "P2_1/m", "property": "magnetic ground state among collinear orders", "method": {"name": "r²SCAN+rVV10", "program": "dft", "known_error": "On compounds of Ce, Yb and the actinides in our tests, it told rightly whether a magnet has a net moment or is an antiferromagnet in 29 of 41, and gave moments to 30 of 43 that have no magnetic order. Its competing phases and elements may have used any of our builds. Put on one zero, their energies agreed within 0.13 meV per atom in nine of ten, but about one magnetic run in fifty ended in another state."}, "notes": ["The moments are spins alone, and a site's is that within a sphere whose radius is about 0.4 of its atom's shortest bond.", "A label such as Se1 counts that element's sites, in the structure's order.", "The values with spin–orbit coupling rest on a further run, with no atom moved and the spins started along c. All the others leave it out. A small change in an actinide's spin doesn't show that the coupling matters little.", "The polarisation is averaged over about 0.1 eV.", "A partly filled 5f shell has several states in r²SCAN, and a calculation can end in one that is up to 0.1 eV per atom above the lowest, with another gap and another ranking of the magnetic orders.", "The moments on uranium are the spins alone, without the orbital moment, which opposes the spin and is usually as large or larger. The real moments on uranium, and their order, may be quite different, or they may vanish.", "r²SCAN puts the filled 5f levels of uranium too high and the empty ones too low, which can close a gap, and then makes its magnetic order and spin polarisation unreliable.", "r²SCAN+rVV10 can give a metal moments that are too large, or that the real one lacks, and can choose the wrong order."], "caution": "Some of these results are doubtful; see the notes after them.", "structure": {"cell": {"a": 8.822, "b": 4.213, "c": 12.144, "beta": 82.92}, "sites": [["Tl", "2e", 0.1054, 0.25, 0.1548], ["Tl", "2e", 0.1751, 0.25, 0.6404], ["Tl", "2e", 0.6772, 0.25, 0.6122], ["U", "2e", 0.6147, 0.25, 0.1211], ["Se", "2e", 0.1578, 0.25, 0.8959], ["Se", "2e", 0.6141, 0.25, 0.8786], ["Se", "2e", 0.5772, 0.25, 0.3602]], "relaxed_in": "r²SCAN+rVV10", "starting_structure": "a calculated one from the Alexandria database"}, "values": {"magnetic_order": "ferromagnetic", "kind_of_order_is_decided_in_this_method": false, "net_moment_μB_per_formula_unit": 2.84, "magnetisation_T": 0.15, "site_moments_μB": {"U": 2.51, "Se1": -0.04, "Se2": -0.04}, "spin_polarisation_at_fermi_level_percent": 47, "with_spin_orbit": {"sizes_of_spin_moments_μB": {"U": 2.34}, "net_spin_moment_μB_per_formula_unit": 2.58}, "without_it_on_the_same_k_points": {"sizes_of_spin_moments_μB": {"U": 2.52}, "net_spin_moment_μB_per_formula_unit": 2.8}, "list_of_orders": [{"order": "spins opposed in none of the U–U pairs at 4.21 Å, none at 4.32 Å, half at 7.37 Å and none at 9.41 Å", "energy_meV_per_magnetic_atom": -0.1}, {"order": "spins opposed in none of the U–U pairs at 4.21 Å, none at 4.32 Å, none at 7.37 Å and all at 9.41 Å", "energy_meV_per_magnetic_atom": -0.1}, {"order": "parallel spins", "energy_meV_per_magnetic_atom": 0}, {"order": "spins opposed in none of the U–U pairs at 4.21 Å, none at 4.32 Å, half at 7.37 Å and all at 9.41 Å", "energy_meV_per_magnetic_atom": 0.8}, {"order": "spins opposed in all of the U–U pairs at 4.21 Å, half at 4.32 Å, half at 7.37 Å and half at 9.41 Å", "energy_meV_per_magnetic_atom": 27}]}, "ground_state": {"method": "r²SCAN+rVV10", "program": "dft", "energy_above_hull_meV_per_atom": 41}, "notes_on_the_results": {"notes": ["By their coarse meshes of k-points, the list's energies can be several meV off.", "The crystal's relaxation moved far from the starting structure.", "The magnetic order is undecided, since the lowest states are too close to rank with confidence. One of them has opposed spins and no net moment, and the values are for another.", "This is the lowest state found from 16 collinear starts. The list's distances and energies, per U, are from rougher runs with fewer k-points, on the structure relaxed from parallel spins. With the full k-points, and relaxed only where that promised a gain, the best other state lies 0.2 meV per U higher. The list leaves out further states, from +6.7 up.", "Spin–orbit coupling takes the ground state's density of states at the Fermi level from 0.24 to 0.31 per eV per atom."]}}